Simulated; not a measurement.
{"formula": "YMg2CuAu4", "space_group": "R-3m", "property": "plasma frequency and Fermi velocity", "method": {"name": "r²SCAN", "program": "The DFT code and BoltzTraP2 26.3.1", "known_error": "In our tests on 28 metals, its plasma frequencies missed the measured ones by 13% in the median and were mostly too high, most of all in the magnets Fe and FeSn, at 1.7 and 2.6 times the measured."}, "notes": ["BoltzTraP2 interpolated the bands from 396 irreducible k-points. The sums over the Fermi surface are at 300 K, without spin–orbit coupling. The plasma frequency is Drude's, unscreened. All electrons are taken to have one mean free path λ, which isn't calculated. Correlations that make electrons heavier are left out."], "structure": {"cell": {"a": 4.519, "c": 25.188}, "sites": [["Y", "3a", 0, 0, 0], ["Mg", "6c", 0, 0, 0.2381], ["Cu", "3b", 0, 0, 0.5], ["Au", "6c", 0, 0, 0.128], ["Au", "6c", 0, 0, 0.3954]], "relaxed_in": "r²SCAN", "starting_structure": "a calculated one from the Alexandria database"}, "values": {"plasma_frequency_eV": 5.49, "rms_fermi_velocity_1e5_m_per_s": 7.59, "resistivity_times_mean_free_path_1e-16_ohm_m2": 13.1, "lowest_plasma_frequency_eV": 4.52, "highest_plasma_frequency_eV": 5.92, "resistivity_times_mean_free_path_along_best_axis_1e-16_ohm_m2": 11.5, "resistivity_times_mean_free_path_along_worst_axis_1e-16_ohm_m2": 18.0}, "ground_state": {"method": "r²SCAN", "program": "dft", "energy_above_hull_meV_per_atom": 96, "magnetic_order": "none"}, "notes_on_the_results": {"notes": ["The plasma frequency is 5.92 eV in the ab plane and 4.52 along c, with a root mean square of 5.49. On their own k-mesh, these sums have 0.37 states per eV and atom at the Fermi level.", "The resistivity times λ is 11.5 × 10⁻¹⁶ Ω m² in the ab plane and 18.0 along c, with a harmonic mean of 13.1."]}, "run_times": {"this_property": ["r²SCAN single point with band energies (8 atoms, 392 k-points, bands at 58 k-points): 20 s on 4 vCPUs (Intel Xeon).", "r²SCAN single point with band energies, 4 runs (8 atoms, 392 k-points): from 5 s (bands at 169 k-points) to 19 s (bands at 396 k-points) on 16 vCPUs, summing to 42 s.", "BoltzTraP2, band interpolation and Boltzmann transport, 3 runs (8 atoms): from 11 s (5 bands, 58 irreducible k-points) to 14 s (6 bands, 396 irreducible k-points) on 4 vCPUs (Intel Xeon), summing to 38 s.", "Together these used 15 vCPU-minutes."]}}